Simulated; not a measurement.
{"formula": "Ag2CdSiTe2Se2", "space_group": "Fmm2", "property": "dielectric response", "method": {"name": "r²SCAN perturbation theory for the field, and r²SCAN+rVV10 finite displacements for the vibrations, at 0 K", "program": "dft", "known_error": "In our tests against measurements, in r²SCAN, electronic permittivities over 5, in transition metals' compounds, were typically 16% too high (12 crystals), and static ones under 20 in those compounds were 13% off (10, mostly measured at room temperature)."}, "notes": ["In our tests on crystals that have gaps under 1.5 eV and no Pb or Bi, the electronic permittivity was up to 40% off.", "The indices and the reflectance, at normal incidence, hold well below the gap and above the vibrations, and the polarisability is by Clausius and Mossotti's relation. A single permittivity is a mean over directions, and the single index and the reflectance follow from the mean electronic permittivity. The principal indices are listed lowest first, and the birefringence is their spread.", "Tensors have x along a and y in the plane of a and b, and a Born tensor is that of the atom at its site's listed position, with a row for each direction of the field.", "The listed frequencies are harmonic, at Γ and transverse, with each degenerate set given once. Stability away from Γ wasn't calculated.", "The static permittivity is for a cell that keeps its shape, so it leaves out any part from a piezoelectric strain.", "The values leave out spin–orbit coupling.", "The remaining notes are on the crystal's structure and ground state.", "r²SCAN+rVV10 puts Cu's and Ag's filled d levels too high, so such a compound's gap is typically 0.6 to 1.1 eV too narrow, and can close."], "caution": "Some of these results are doubtful; see the notes after them.", "structure": {"cell": {"a": 8.439, "b": 8.712, "c": 12.215}, "sites": [["Ag", "8b", 0.25, 0.25, 0], ["Cd", "4a", 0, 0, 0.2311], ["Si", "4a", 0, 0, 0.7289], ["Te", "8c", 0, 0.2275, 0.8553], ["Se", "8d", 0.2205, 0, 0.6175]], "relaxed_in": "r²SCAN+rVV10", "starting_structure": "a calculated one from the Open Quantum Materials Database"}, "values": {"static_permittivity": 11.3, "electronic_permittivity": 8.33, "ionic_permittivity": 2.95, "refractive_index": 2.89, "principal_refractive_indices": [2.836, 2.885, 2.939], "birefringence": 0.103, "reflectance_below_the_gap": 0.236, "electronic_polarisability_Å3_per_formula_unit": 38.0, "static_permittivity_tensor": [[12.0, 0, 0], [0, 11.8, 0], [0, 0, 10.0]], "electronic_permittivity_tensor": [[8.04, 0, 0], [0, 8.64, 0], [0, 0, 8.32]], "born_charges_e": [{"site": "Ag", "mean": 1.16, "tensor": [[1.04, 0.08, 0], [-0.12, 1.2, 0], [0, 0, 1.25]]}, {"site": "Cd", "mean": 2.4, "tensor": [[2.84, 0, 0], [0, 2.79, 0], [0, 0, 1.56]]}, {"site": "Si", "mean": 2.59, "tensor": [[2.72, 0, 0], [0, 2.59, 0], [0, 0, 2.47]]}, {"site": "Te", "mean": -1.56, "tensor": [[-0.8, 0, 0], [0, -2.43, -0.33], [0, -0.32, -1.46]]}, {"site": "Se", "mean": -2.1, "tensor": [[-3.02, 0, 0.56], [0, -1.46, 0], [0.5, 0, -1.81]]}], "infrared_active_frequencies_cm-1": [18, 25, 59, 61, 63, 116, 118, 119, 139, 141, 148, 160, 163, 168, 188, 341, 365, 380], "permittivity_that_each_adds": [0.02, 0.14, 0.04, 0.18, 0.05, 0.76, 0.29, 0.32, 0.07, 0.01, 0.26, 0.07, 0.06, 0.09, 0.0, 0.19, 0.23, 0.16], "other_optical_frequencies_cm-1": [35, 133, 178], "highest_polar_longitudinal_frequency_cm-1": 390}, "ground_state": {"method": "r²SCAN+rVV10", "program": "dft", "energy_above_hull_meV_per_atom": 70, "magnetic_order": "none"}, "notes_on_the_results": {"notes": ["The least direct gap is only 0.55 eV in r²SCAN+rVV10, whose gaps are usually too narrow, so the electronic permittivity and the figures that grow with it may be too large. In our tests r²SCAN's ε∞ was 7% above measurement in GaAs, but 29% in Cu₂O, whose band edge has d states.", "Of the 2.95 that the ions add to the mean permittivity, 0.76 comes from the vibration at 116 cm⁻¹ (kinetic energy 36% Ag, 27% Cd, 18% Te and 17% Se), 0.32 from that at 119 cm⁻¹ (37% Te, 35% Ag and 22% Cd) and 0.29 from that at 118 cm⁻¹ (66% Ag, 20% Te and 11% Se). The lowest vibration that adds 0.1 or more is at 25 cm⁻¹ (39% Ag, 28% Te and 24% Cd), and adds 0.14. The polar vibrations' mean frequency, weighted by what each adds and taken over inverse squares, is 83 cm⁻¹. That leaves out those under 25 cm⁻¹, which together add only 0.02.", "The lowest optical vibration's kinetic energy is 38% Cd, 27% Ag, 23% Se and 11% Te, and the highest one's 86% Si.", "The lowest frequency is too near zero to tell whether the crystal would distort, since for such a vibration a real one under 20 cm⁻¹ can't be told from an imaginary one."]}, "run_times": {"this_property": ["r²SCAN+rVV10 finite-difference Γ-point phonons with their ground state (8 atoms, 180 k-points): 2.2 min on 16 vCPUs (AMD EPYC).", "r²SCAN DFPT permittivity and Born charges with their ground state (8 atoms, 180 k-points, further k-points of its own for the field's response): 79 s on 16 vCPUs (AMD EPYC).", "Together these used 57 vCPU-minutes."]}}